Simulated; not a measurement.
{"formula": "C10H12Br2CuN4O2", "space_group": "P-1", "property": "electric field gradients and quadrupole couplings", "method": {"name": "r²SCAN+rVV10", "program": "dft", "known_error": "In our tests on 74 crystals, none a known magnet or with a U, 83 quadrupole couplings lay typically 10% from the measured ones, but small ones can be far off, and in four salts with nearly degenerate d orbitals Fe's Mössbauer splittings were mostly 1.6 to 3 times too large."}, "notes": ["The gradients are for atoms at rest. Vzz is the tensor's principal value of largest size. A coupling is the size of eQVzz/h, for the isotope's tabulated quadrupole moment Q (Stone, IAEA, INDC(NDS)-0833, 2021). A site's number counts its element's sites in the structure's order.", "The gradients are those of the magnetic state, whose order, uneven filling of the orbitals or slight distortion can give a site a gradient or an asymmetry that the structure's symmetry forbids. Where it makes a site's atoms differ, the largest is given. An NQR line leaves out the hyperfine field of that order, which would split it.", "Our tests had no ²H, and no ¹⁴N in a molecule. Where water or a CH₃, NH₃ or NH₄ group turns, a measured coupling is an average, and can be far smaller.", "The remaining notes are on the crystal's structure and ground state.", "r²SCAN binds monovalent Cu in halides too weakly against divalent Cu and the metal, by 0.3 to 0.5 eV for each Cu atom in our tests against measurement. So it makes the real CuCl, CuBr and CuI unstable, and halides with less Cu too stable.", "Without a U, the gap in r²SCAN+rVV10 of a compound with moments on an open d shell can be several times too narrow.", "r²SCAN+rVV10 can choose the wrong magnetic order, or give one to a crystal that really has none."], "caution": "Some of these results are doubtful; see the notes after them.", "values": {"sites": {"Cu": {"Vzz_1e21_V_per_m2": -7.68, "asymmetry": 0.01, "Vzz_axis": "at 90° to its shortest bond (to N)", "isotope": "63Cu", "quadrupole_coupling_size_MHz": 40.9, "highest_NQR_line_MHz": 20.4}, "C1": {"Vzz_1e21_V_per_m2": 3.13, "asymmetry": 0.74}, "C2": {"Vzz_1e21_V_per_m2": -2.8, "asymmetry": 0.65}, "C3": {"Vzz_1e21_V_per_m2": -2.3, "asymmetry": 0.94}, "C4": {"Vzz_1e21_V_per_m2": -2.57, "asymmetry": 0.35}, "C5": {"Vzz_1e21_V_per_m2": 5.07, "asymmetry": 0.05}, "O": {"Vzz_1e21_V_per_m2": 16.8, "asymmetry": 0.57, "isotope": "17O", "quadrupole_coupling_size_MHz": 10.4, "highest_NQR_line_MHz": 2.95}, "N1": {"Vzz_1e21_V_per_m2": -6.17, "asymmetry": 0.45, "isotope": "14N", "quadrupole_coupling_size_MHz": 3.05, "highest_NQR_line_MHz": 2.63}, "N2": {"Vzz_1e21_V_per_m2": -9.43, "asymmetry": 0.22, "isotope": "14N", "quadrupole_coupling_size_MHz": 4.66, "highest_NQR_line_MHz": 3.76}, "H1": {"Vzz_1e21_V_per_m2": 2.77, "asymmetry": 0.07, "isotope": "2H", "quadrupole_coupling_size_MHz": 0.191, "highest_NQR_line_MHz": 0.147}, "H2": {"Vzz_1e21_V_per_m2": 2.75, "asymmetry": 0.11, "isotope": "2H", "quadrupole_coupling_size_MHz": 0.19, "highest_NQR_line_MHz": 0.148}, "H3": {"Vzz_1e21_V_per_m2": 2.8, "asymmetry": 0.09, "isotope": "2H", "quadrupole_coupling_size_MHz": 0.194, "highest_NQR_line_MHz": 0.149}, "H4": {"Vzz_1e21_V_per_m2": 2.76, "asymmetry": 0.09, "isotope": "2H", "quadrupole_coupling_size_MHz": 0.191, "highest_NQR_line_MHz": 0.148}, "H5": {"Vzz_1e21_V_per_m2": 2.79, "asymmetry": 0.08, "isotope": "2H", "quadrupole_coupling_size_MHz": 0.193, "highest_NQR_line_MHz": 0.148}, "H6": {"Vzz_1e21_V_per_m2": 2.66, "asymmetry": 0.08, "isotope": "2H", "quadrupole_coupling_size_MHz": 0.184, "highest_NQR_line_MHz": 0.142}, "Br": {"Vzz_1e21_V_per_m2": 26.6, "asymmetry": 0.35, "isotope": "79Br", "quadrupole_coupling_size_MHz": 198, "highest_NQR_line_MHz": 101}}}, "structure": {"cell": {"a": 3.866, "b": 7.376, "c": 11.442, "alpha": 88.67, "beta": 88.05, "gamma": 81.06}, "sites": [["Cu", "1a", 0, 0, 0], ["C", "2i", 0.0138, 0.4327, 0.7501], ["C", "2i", 0.0396, 0.3295, 0.8526], ["C", "2i", 0.1347, 0.9085, 0.244], ["C", "2i", 0.1709, 0.7972, 0.3454], ["C", "2i", 0.309, 0.762, 0.5447], ["O", "2i", 0.2887, 0.8709, 0.4386], ["N", "2i", 0.0333, 0.843, 0.146], ["N", "2i", 0.0927, 0.6287, 0.3496], ["H", "2i", 0.0814, 0.57, 0.7495], ["H", "2i", 0.0562, 0.7198, 0.5663], ["H", "2i", 0.1229, 0.3812, 0.9329], ["H", "2i", 0.1922, 0.0475, 0.2425], ["H", "2i", 0.3813, 0.8511, 0.611], ["H", "2i", 0.5074, 0.6404, 0.5351], ["Br", "2i", 0.4342, 0.7737, 0.9038]], "relaxed_in": "r²SCAN+rVV10", "starting_structure": "a measured one from the Crystallography Open Database"}, "ground_state": {"method": "r²SCAN+rVV10", "program": "dft", "energy_above_hull_meV_per_atom": 281, "magnetic_order": "antiferromagnetic"}, "notes_on_the_results": {"notes": ["By Löwdin's projections, Cu's d orbitals hold 9.42 electrons, and dxy + dx²−y² − (dxz + dyz)/2 − dz² is −0.49, with z along the axis of Vzz. These counts move charge from anions to cations, so they compare only between sites with like neighbours, and to about 0.03 electron. A positive imbalance makes Vzz more positive, but uneven p orbitals, which aren't counted, often outweigh it.", "Where the asymmetry is near 1, Vzz's sign and axis say little."]}, "run_times": {"this_property": ["r²SCAN+rVV10 single point with electric field gradients (62 atoms, 75 k-points, spin-polarised): 60 s on 16 vCPUs (AMD EPYC).", "r²SCAN+rVV10 single point (62 atoms, 75 k-points, spin-polarised): 48 s on 16 vCPUs (AMD EPYC).", "Together these used 29 vCPU-minutes."]}}